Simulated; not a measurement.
{"formula": "Pd5PtZn6", "space_group": "Immm", "property": "Bader charges", "method": {"name": "r²SCAN, with Bader's analysis of the density", "program": "our DFT code", "known_error": "In our tests on over 100 crystals, our DFT code's and VASP's mean charges of an element differed by 0.01 e in the median, and by about 0.3 e at most, in perchlorates, where our DFT code's match a calculation with all the electrons."}, "notes": ["Sites are numbered by element in the order of the structure's list, and are given only where an element's atoms differ by 0.05 e or more.", "A Bader charge is not an oxidation state: in a salt it's usually smaller, and in an alloy it also counts how the atoms share the space.", "Our own script averages the atoms' charges, and gives any maximum of the density on a bond between two like atoms of a non-metal or metalloid to those atoms.", "Electrons between the atoms, as in an electride, count as an atom's unless the density has a maximum there.", "The values leave out spin–orbit coupling."], "values": {"mean_charges_e": {"Pd": -0.45, "Pt": -0.85, "Zn": 0.51}, "charges_of_unlike_sites_e": {"Pd1": -0.42, "Pd2": -0.43, "Pd3": -0.47}, "mean_basin_volumes_Å3": {"Pd": 16.5, "Pt": 19.1, "Zn": 10.9}}, "structure": {"cell": {"a": 4.381, "b": 5.814, "c": 13.148}, "sites": [["Pd", "2a", 0, 0, 0], ["Pd", "4i", 0, 0, 0.3317], ["Pd", "4j", 0.5, 0, 0.1674], ["Pt", "2d", 0.5, 0, 0.5], ["Zn", "4h", 0, 0.2494, 0.5], ["Zn", "8l", 0, 0.2503, 0.1663]], "relaxed_in": "r²SCAN", "starting_structure": "a calculated one from the Alexandria database"}, "ground_state": {"method": "r²SCAN", "program": "our DFT code", "energy_above_hull_meV_per_atom": 9, "magnetic_order": "none"}, "run_times": {"this_property": ["Our DFT code, r²SCAN single point with Bader charges (12 atoms, 540 k-points): 47 s on 4 vCPUs (AMD EPYC)."]}}